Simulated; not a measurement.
{"formula": "Y2RuSi2", "space_group": "P4/mbm", "property": "orbital make-up of the electronic states", "method": {"name": "r²SCAN, with Löwdin's projections of the states", "program": "our DFT code", "known_error": "In our tests on 61 crystals, our DFT code and VASP agreed within 0.05 eV on a centre and 1 point on a share nine times in ten, but another choice of orbitals often changes a share by 10 to 60% of itself, and typically moves a centre by 0.1 eV, or by 0.3 for an early metal's d and 0.7 for a metal's p."}, "notes": ["Our DFT code projects the states on free atoms' orbitals, made orthogonal by Löwdin's method, and our own script averages over energy, so counts and shares are approximate.", "A shell's centre is the mean energy of the middle 80% of its filled states, over all its element's atoms, and its marks are the means around their 10% and 90% points. Its count includes its share of the bonds, so a formally empty shell has one too.", "Energies are from the Fermi level, and states are counted down to −12 eV, or −17 for Y 4d and Si 3p. A shell may have gaps between its marks, so its centre is a mean and needn't be a level. Weight in a distant band can pull a mark far out, and the centre too.", "Densities of states are of both spins, and are converged to about 5%, except beside narrow peaks and in dips. Those at the Fermi level are averaged over about 0.1 eV, so beside a steep edge they take in its tail.", "The rest of the states lies in shells that aren't named, such as most elements' outer s, or in no orbital, as between the atoms. Most metals' empty p shells aren't projected on, so their neighbours' counts and shares take in part of that weight.", "The d shell of Y is wide enough to take in part of the neighbours' states, so its weight in the filled states and at the Fermi level can be too high."], "values": {"filled_shells": {"Y 4d": {"electrons_per_atom": 2.1, "centre_eV": -2.33, "lower_mark_eV": -6.8, "upper_mark_eV": -0.4}, "Ru 4d": {"electrons_per_atom": 7.4, "centre_eV": -1.75, "lower_mark_eV": -3.5, "upper_mark_eV": -0.6}, "Si 3p": {"electrons_per_atom": 2.9, "centre_eV": -2.7, "lower_mark_eV": -5.3, "upper_mark_eV": -1.0}}, "states_at_the_fermi_level_per_eV_per_atom": 0.45, "mean_states_per_eV_per_atom_in_ranges_from_the_fermi_level": {"−1.5 to 0 eV": 0.85, "−0.3 to 0 eV": 0.56, "0 to 0.3 eV": 0.43, "0 to 1.5 eV": 0.47}, "shares_at_the_fermi_level_percent": {"Y 4d": 45, "Ru 4d": 34, "Si 3p": 13, "the rest": 9}, "states_at_the_fermi_level_per_eV_per_atom_of_its_element": {"Y 4d": 0.5, "Ru 4d": 0.76, "Si 3p": 0.14}}, "structure": {"cell": {"a": 6.664, "c": 4.308}, "sites": [["Y", "4g", 0.1762, 0.6762, 0], ["Ru", "2b", 0, 0, 0.5], ["Si", "4h", 0.3697, 0.8697, 0.5]], "relaxed_in": "r²SCAN", "starting_structure": "a calculated one from the Alexandria database"}, "ground_state": {"method": "r²SCAN", "program": "our DFT code", "energy_above_hull_meV_per_atom": 110, "magnetic_order": "none"}, "notes_on_the_results": {"notes": ["Within 1.5 eV of the Fermi level the density of states, per eV and atom and averaged over about 0.1 eV, is highest (1.49) at −1.20 eV. It stays above half of that from −2.98 to −0.83 eV, which reaches beyond those 1.5 eV. Within 1.5 eV of the Fermi level it is lowest (0.31) at +1.05 eV.", "The remaining notes are on the crystal's structure and ground state.", "The crystal lies 110 meV per atom above another structure of this formula, one built by analogy with a form of Y₂RuGe₂, in space group C2/m."]}, "run_times": {"this_property": ["Our DFT code, r²SCAN single point with density of states (10 atoms, 288 k-points, 1,500-point k-mesh for the density of states): 14 s on 16 vCPUs (Intel Xeon)."]}}